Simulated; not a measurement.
{"formula": "BaNbV2O8", "space_group": "C2/m", "property": "magnetic ground state among collinear orders", "method": {"name": "r²SCAN+U (U = 1 eV on V)", "program": "dft", "known_error": "On oxides and halides with a U in our tests, it told rightly whether a magnet has a net moment or is an antiferromagnet in 158 of 184, missed measured ordered moments by 0.3 μB on average, and gave an order to 10 of 11 that really have none. Its competing phases and elements may have used any of our builds. Put on one zero, their energies agreed within 0.13 meV per atom in nine of ten, but about one magnetic run in fifty ended in another state."}, "notes": ["The moments are spins alone, and a site's is that within a sphere whose radius is about 0.4 of its atom's shortest bond.", "A label such as O1 counts that element's sites, in the structure's order.", "The polarisation is averaged over about 0.1 eV."], "caution": "Some of these results are doubtful; see the notes after them.", "structure": {"cell": {"a": 8.915, "b": 5.704, "c": 7.628, "beta": 92.72}, "sites": [["Ba", "2a", 0, 0, 0], ["Nb", "2c", 0, 0, 0.5], ["V", "4i", 0.3655, 0, 0.7203], ["O", "4i", 0.2157, 0, 0.5702], ["O", "4i", 0.3112, 0, 0.9251], ["O", "8j", 0.0311, 0.2403, 0.3142]], "relaxed_in": "r²SCAN+U (U = 1 eV on V)", "starting_structure": "a calculated one from the Open Quantum Materials Database"}, "values": {"magnetic_order": "ferromagnetic", "kind_of_order_is_decided_in_this_method": false, "net_moment_μB_per_formula_unit": 1.0, "magnetisation_T": 0.06, "site_moments_μB": {"Nb": 0.2, "V": 0.28, "O1": -0.04}, "spin_polarisation_at_fermi_level_percent": 99, "whole_band_gap_of_the_insulating_spin_eV": 3.46, "list_of_orders": [{"order": "parallel spins", "energy_meV_per_magnetic_atom": 0}, {"order": "spins opposed in none of the Nb–V pairs at 3.55 Å and 1/3 of the V–V pairs at 4.80 Å", "energy_meV_per_magnetic_atom": 0.1}, {"order": "spins opposed in half of the Nb–V pairs at 3.55 Å and 1/3 of the V–V pairs at 4.80 Å (0.1 μB on Nb)", "energy_meV_per_magnetic_atom": 18.6}]}, "ground_state": {"method": "r²SCAN+U", "program": "dft", "energy_above_hull_meV_per_atom": 65}, "notes_on_the_results": {"notes": ["By their coarse meshes of k-points, the list's energies can be several meV off.", "The magnetic order is undecided, since the lowest states are too close to rank with confidence. One of them has opposed spins and no net moment, and the values are for another. The pairs that O bridges at over 140° are Nb–O–V at 3.55 Å (140°) and 3.59 Å (154°).", "This is the lowest state found from 20 collinear starts. The list's distances and energies, per Nb or V atom, are from rougher runs with fewer k-points, on the structure relaxed from parallel spins. With the full k-points, and relaxed only where that promised a gain, the best other state lies 0.2 meV per Nb or V atom higher. The list leaves out further states, from +18.6 up.", "The electrons with a U may settle in several states, and this is the lowest that a search found in this cell.", "The ground state's Fermi level lies about 0.8 eV above a gap of about 2.5 eV, with 1 electron between them for every 12 atoms. It is a half-metal, with its gap in the minority spin.", "The crystal comes out as a metal with its U, which suits insulators: a U favours moments, and an order of charges or orbitals that would open a gap can be missed."]}}